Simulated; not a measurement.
{"formula": "La6PdTe5", "space_group": "C2/m", "property": "band gap", "method": {"name": "HSE06, without phonons or spin–orbit coupling", "program": "dft", "known_error": "In our tests HSE06 closed several narrow gaps, of up to 0.3 eV, and an optical one of 0.75 eV. A zero can also be false where the real crystal has a lower symmetry."}, "notes": ["The calculation keeps the crystal's symmetry, so it could miss a gap that needs orbitals or charges to order, or atoms to pair."], "structure": {"cell": {"a": 7.881, "b": 13.563, "c": 7.853, "beta": 109.78}, "sites": [["La", "4i", 0.236, 0, 0.7516], ["La", "8j", 0.2339, 0.1572, 0.2346], ["Pd", "2a", 0, 0, 0], ["Te", "2d", 0, 0.5, 0.5], ["Te", "4g", 0, 0.3356, 0], ["Te", "4h", 0, 0.1775, 0.5]], "relaxed_in": "r²SCAN+rVV10", "starting_structure": "a calculated one from the Alexandria database"}, "values": {"band_gap_eV": 0.0, "band_gap_with_spin_orbit_eV": null}, "ground_state": {"method": "r²SCAN+rVV10", "program": "dft", "energy_above_hull_meV_per_atom": 20, "band_gap_eV": 0.0, "band_gap_with_spin_orbit_eV": 0.0, "magnetic_order": "none"}, "notes_on_the_results": {"notes": ["HSE06 with spin–orbit coupling wasn't run, since so plain a metal would have no gap with it either."]}, "run_times": {"this_property": ["HSE06 single point with band energies (12 atoms, 36 k-points, bands at 13 k-points): 50 s on 16 vCPUs (Intel Xeon).", "HSE06 single point (12 atoms, 36 k-points): 34 s on 16 vCPUs (AMD EPYC).", "Together these used 22 vCPU-minutes."]}}